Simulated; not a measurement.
{"formula": "Hg0.109Mg0.891S", "space_group": "F-43m", "property": "random alloy", "of": {"alloy": "Hg1-xMgxS", "x": 0.891}, "method": {"name": "r²SCAN+rVV10 on a special quasirandom cell of 110 atoms, at 0 K and without the entropy of mixing; the gap is HSE06's without spin–orbit coupling, self-consistent on one k-point, plus what a dense mesh adds in the end members, and with degenerate band edges averaged", "program": "The DFT code, and icet 4.0 for the arrangement", "known_error": "In our tests on 14 alloys of tetrahedral semiconductors, the gap (with spin–orbit coupling, where that was calculated) was on average 0.2 eV narrower than the measured one (mostly at low temperature); and six alloys' interaction parameters lay on average 0.03 eV from those fitted to phase diagrams, usually above."}, "notes": ["The distances are means over each shared site's 4 nearest atoms.", "The formation energy is relative to hcp Mg, solid Hg and orthorhombic S₈."], "caution": "Some of these results are doubtful; see the notes after them.", "structure": {"cell": {"a": 5.672}, "sites": [[{"Hg": 0.109, "Mg": 0.891}, "4a", 0, 0, 0], ["S", "4c", 0.25, 0.25, 0.25]], "relaxed_in": "r²SCAN+rVV10", "starting_structure": "one between the relaxed HgS and MgS, both begun in the structure of HgS, which is a measured one from the Crystallography Open Database"}, "values": {"band_gap_eV": 3.48, "band_gap_with_spin_orbit_eV": null, "gap_type": null, "bowing_at_this_x_eV": null, "end_members_gaps_in_this_structure_eV": {"HgS": 0.39, "MgS": 4.57}, "mixing_energy_meV_per_atom": 1.5, "interaction_parameter_eV_per_shared_site": 0.031, "formation_energy_eV_per_atom": -1.482, "density_g_per_cm3": 2.75, "volume_Å3_per_atom": 22.81, "volume_above_vegards_law_percent": -0.1, "mean_nearest_neighbour_distances_Å": {"Hg–S": 2.55, "Mg–S": 2.44}}, "ground_state": {"method": "r²SCAN+rVV10", "program": "dft", "energy_above_hull_meV_per_atom": 58}, "notes_on_the_results": {"notes": ["The valence top has only 46% of its weight at Γ. So the gap is neither direct nor indirect, and may be that of an impurity level within MgS's gap.", "The gap with spin–orbit coupling has no value, since the valence top's levels lie 0.16 eV apart in this cell, and the coupling moves them differently. Taken as it stands, the coupling's change of −0.10 eV would give 3.38 eV.", "The bowing has no value, since a band edge is unlike the end members'. Taken as they stand, the gaps would give 6.53 eV.", "Among measured and predicted phases the hull is of MgS (Fm-3m) and HgS (P3_221), and lies 56 meV per atom below the end members in this structure, from which the mixing energy is taken.", "The structure is the supercell's average, in HgS's symmetry, and the atoms lie up to 0.14 Å from its sites. A learned potential took the relaxation's first steps, and DFT finished it."]}, "run_times": {"this_property": ["r²SCAN+rVV10 single point, 4 runs (2 atoms): from 3 s (6×6×6 k-mesh, spin-polarised) to 6 s (1,024 k-points, spin-polarised, light settings) on 4 vCPUs (AMD EPYC), summing to 18 s.", "r²SCAN+rVV10 relaxation, 2 runs (2 atoms, 4 steps): 6 s (16×16×16 k-mesh) and 7 s (12×12×12 k-mesh) on 4 vCPUs (AMD EPYC).", "r²SCAN+rVV10 single point with band energies, 3 runs (2 atoms, 1,024 k-points): from 5 s (bands at 145 k-points) to 5 s (bands at 2 k-points) on 4 vCPUs (AMD EPYC), summing to 15 s.", "r²SCAN+rVV10 single point with density of states (2 atoms, 14×14×14 k-mesh): 4 s on 4 vCPUs (AMD EPYC).", "r²SCAN+rVV10+SOC single point with density of states (2 atoms, 14×14×14 k-mesh): 7 s on 16 vCPUs (AMD EPYC).", "r²SCAN+rVV10+SOC single point with band energies, 2 runs (2 atoms, 14×14×14 k-mesh): 7 s (with a search for the band edges over many further k-points) and 8 s (bands at 7 k-points) on 4 vCPUs (AMD EPYC).", "The learned potential PET-MAD, first guess at the structure, which DFT may not use (2 atoms): 10 s on 4 vCPUs (Intel Xeon).", "r²SCAN+rVV10 single point, 5 runs (2 atoms): from 4 s (1,024 k-points) to 11 s (440 k-points) on 4 vCPUs (Intel Xeon), summing to 35 s.", "r²SCAN+rVV10 relaxation, 3 runs (2 atoms): from 5 s (5×5×5 k-mesh, 2 steps) to 7 s (5×5×5 k-mesh, 5 steps) on 4 vCPUs (Intel Xeon), summing to 19 s.", "r²SCAN+rVV10 relaxation (110 atoms, 2×2×2 k-mesh, 3 steps): 99 s on 16 vCPUs (Intel Xeon).", "r²SCAN+rVV10 single point with band energies, 4 runs (2 atoms): from 3 s (6×6×6 k-mesh, bands at 9 k-points) to 6 s (55 k-points, bands at 2 k-points) on 4 vCPUs (Intel Xeon), summing to 19 s.", "r²SCAN+rVV10 single point with band energies (110 atoms, 1 k-point, bands at 1 k-point): 22 s on 16 vCPUs (Intel Xeon).", "The learned potential PET-MAD, relaxations of the shaken end members, with the choice of their supercell (110 atoms): 61 s on 4 vCPUs (AMD EPYC).", "HSE06 single point with band energies, 4 runs (2 atoms, bands at 2 k-points): from 5 s (5×5×5 k-mesh) to 16 s (55 k-points) on 16 vCPUs (Intel Xeon), summing to 38 s.", "icet and the learned potential PET-MAD, search for a special quasirandom structure, and its relaxation to start DFT from (110 atoms): 46 s on 4 vCPUs (Intel Xeon).", "r²SCAN+rVV10+SOC single point with band energies, 2 runs (2 atoms, 55 k-points, bands at 2 k-points): 8 to 10 s each on 4 vCPUs (Intel Xeon).", "r²SCAN+rVV10+SOC single point with band energies (110 atoms, 1 k-point, bands at 1 k-point): 3.6 min on 16 vCPUs (Intel Xeon).", "HSE06 single point with unfolded bands (110 atoms, 1 k-point, bands at 1 k-point): 12 min on 32 vCPUs (Intel Xeon).", "Together these used 8.5 vCPU-hours.", "Of these, the runs added for a random alloy's supercell (methods run: r²SCAN+rVV10, a learned potential, HSE06, r²SCAN+rVV10+SOC) used 8.4 vCPU-hours.", "A calculation may also rest on runs that weren't added for it.", "Its runs, timed or not, include those on its pure end members."]}}